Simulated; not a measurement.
{"formula": "YSc3Rh4", "space_group": "R-3m", "property": "plasma frequency and Fermi velocity", "method": {"name": "r²SCAN", "program": "The DFT code and BoltzTraP2 26.3.1", "known_error": "In our tests on 28 metals, its plasma frequencies missed the measured ones by 13% in the median and were mostly too high, most of all in the magnets Fe and FeSn, at 1.7 and 2.6 times the measured."}, "notes": ["BoltzTraP2 interpolated the bands from 2891 irreducible k-points. The sums over the Fermi surface are at 300 K, without spin–orbit coupling. The plasma frequency is Drude's, unscreened. All electrons are taken to have one mean free path λ, which isn't calculated. Correlations that make electrons heavier are left out."], "structure": {"cell": {"a": 4.609, "c": 22.706}, "sites": [["Y", "3a", 0, 0, 0], ["Sc", "3b", 0, 0, 0.5], ["Sc", "6c", 0, 0, 0.2471], ["Rh", "6c", 0, 0, 0.1275], ["Rh", "6c", 0, 0, 0.3785]], "relaxed_in": "r²SCAN", "starting_structure": "a calculated one from the Alexandria database"}, "values": {"plasma_frequency_eV": 4.72, "rms_fermi_velocity_1e5_m_per_s": 6.88, "resistivity_times_mean_free_path_1e-16_ohm_m2": 15.7, "lowest_plasma_frequency_eV": 4.72, "highest_plasma_frequency_eV": 4.73, "resistivity_times_mean_free_path_along_best_axis_1e-16_ohm_m2": 15.7, "resistivity_times_mean_free_path_along_worst_axis_1e-16_ohm_m2": 15.8}, "ground_state": {"method": "r²SCAN", "program": "dft", "energy_above_hull_meV_per_atom": 26, "magnetic_order": "none"}, "notes_on_the_results": {"notes": ["The plasma frequency is 4.72 eV in the ab plane and 4.73 along c, with a root mean square of 4.72. On their own k-mesh, these sums have 0.31 states per eV and atom at the Fermi level.", "The resistivity times λ is 15.8 × 10⁻¹⁶ Ω m² in the ab plane and 15.7 along c, with a harmonic mean of 15.7."]}, "run_times": {"this_property": ["r²SCAN single point with band energies, 2 runs (8 atoms, 392 k-points): 16 s (bands at 58 k-points) and 21 s (bands at 144 k-points) on 4 vCPUs (AMD EPYC).", "r²SCAN single point with band energies, 8 runs (8 atoms, 392 k-points): from 11 s (bands at 396 k-points) to 24 s (bands at 1,445 k-points) on 16 vCPUs (AMD EPYC), summing to 2.2 min.", "BoltzTraP2, band interpolation and Boltzmann transport, 5 runs (8 atoms, 5 bands): from 6 s (58 irreducible k-points) to 52 s (2,891 irreducible k-points) on 4 vCPUs (AMD EPYC), summing to 83 s.", "Together these used 43 vCPU-minutes."]}}